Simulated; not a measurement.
{"formula": "Ti2Ni9Rh", "space_group": "P4/mmm", "property": "vacancy", "of": {"defect": "Ni vacancy", "site": ["Ni", "1c", 0.5, 0.5, 0], "charge": 0}, "method": {"name": "r²SCAN supercell, relaxed in a fixed cell", "program": "dft", "known_error": "In 25 pure metals the vacancy's energy was 0.3 eV from the measured one on average and up to 1.1 eV off; no alloy or metallic compound was checked, and of magnetic compounds only two oxides, whose O vacancies were 0.3 and 0.9 eV too high."}, "notes": ["It is in an antiferromagnetic supercell of 192 atoms that repeats every 10.1 Å.", "An element's sites are numbered in the order in which the structure lists them.", "The remaining notes are on the crystal's structure and ground state.", "r²SCAN can give a metal moments that are too large, or that the real one lacks, and can choose the wrong order."], "caution": "Some of these results are doubtful; see the notes after them.", "values": {"formation_energy_with_its_atom_put_in_its_element_eV": 1.48, "the_same_with_no_atom_moved_eV": 1.58, "element_as": "ferromagnetic fcc Ni (space group Fm-3m)", "change_of_net_moment_muB": 0.6}, "structure": {"cell": {"a": 3.57, "c": 10.782}, "sites": [["Ti", "2g", 0, 0, 0.3332], ["Ni", "1c", 0.5, 0.5, 0], ["Ni", "2e", 0, 0.5, 0.5], ["Ni", "2h", 0.5, 0.5, 0.3351], ["Ni", "4i", 0, 0.5, 0.1685], ["Rh", "1a", 0, 0, 0]], "relaxed_in": "r²SCAN", "starting_structure": "a calculated one from the Alexandria database"}, "ground_state": {"method": "r²SCAN", "program": "dft", "energy_above_hull_meV_per_atom": 85, "magnetic_order": "antiferromagnetic", "kind_of_order_is_decided_in_this_method": false}, "notes_on_the_results": {"notes": ["Of the sites that DFT relaxed, the cheapest is Ni1.", "Relaxing moves the nearest atoms: 4 Rh by 0.09 Å inwards; 8 Ni by 0.02 Å outwards.", "A learned potential (PET-OMat) gave DFT its first guesses, and found no other low minimum by pushing the atoms around this vacancy. Also relaxed: Ni4, 0.12 eV higher (its largest move is Rh's 0.14 Å); Ni3, 0.31 eV higher (its largest move is Ti's 0.09 Å); Ni2, 0.46 eV higher (its largest move is Ti's 0.09 Å). Part of that comparison is only on the relaxation's coarser k-points.", "The crystal lies above a mixture that has elemental Ni, so Ni's chemical potential in it may be above the element's, which would raise the energy by as much.", "The remaining notes are on the crystal's structure and ground state.", "The magnetic order is undecided, since the lowest states are too close to rank with confidence.", "The ground state leaves out spin–orbit coupling, which is strong on Rh, and can change or remove the moments, and with them the order and any gap."]}, "run_times": {"this_property": ["Choice of a supercell: 1 s on 16 vCPUs (AMD EPYC).", "The learned potential PET-OMat, relaxations of a supercell with a vacancy (191 atoms, 4 defect positions): 94 s on 16 vCPUs (AMD EPYC).", "r²SCAN relaxation in a fixed cell, 5 runs (8 k-points, spin-polarised, 4 steps): from 3.0 min (192 atoms) to 14 min (191 atoms) on 16 vCPUs, summing to 30 min.", "r²SCAN single point, 6 runs (spin-polarised): from 44 s (24 atoms, 512 k-points) to 11 min (191 atoms, 8 k-points) on 16 vCPUs, summing to 30 min.", "r²SCAN single point (24 atoms, 64 k-points, spin-polarised): 50 s on 4 vCPUs (Intel Xeon).", "r²SCAN single point (191 atoms, 64 k-points, spin-polarised): 23 min on 32 vCPUs (Intel Xeon).", "Together these used 29 vCPU-hours.", "Its runs, timed or not, include those on the perfect crystal, but not any shared ones behind its element's energy."]}}